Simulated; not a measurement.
{"series": "XPS lines: Cl at the O vacancy of amorphous InGaZnO₄ in a stack of amorphous SiO₂ on amorphous InGaZnO₄, by its depth at interface 1, amorphous InGaZnO₄ under amorphous SiO₂", "what_changes": "its depth, and with it the local bonds and strain, which differ from site to site. The atom with the hole differs too, as each member says", "about": "These values are gathered from the members' own records, and the series may have further members that aren't given here. A pair of members is compared in the methods that have both. The methods disagree on it if two put it in opposite orders, each by more than any stated margin, and it's otherwise too close to tell if one is within that margin. Signs are counted likewise. A percentage is null where the mean size is within the margin. Agreement between methods doesn't show that they're right.", "quantities": [{"quantity": "the added atom's Cl 2p₃/₂ binding energy from the valence edge of amorphous InGaZnO₄, in eV, with the defect in charge +1", "methods_and_checks": ["XPS binding energies by ΔSCF in VASP 6.6.1, with plane waves to 420 eV and PAW potentials, in the screened hybrid HSE06, the meta-GGA r²SCAN and the GGA PBEsol, each self-consistent. A binding energy is the total energy with one core electron taken from one atom, less the ground state's, with the atoms held. The valence electrons relax about the hole. The hole is spherical and has no spin, and the other core electrons are frozen, so there are no multiplets, spin–orbit splittings, satellites or widths. The structures were relaxed beforehand in our DFT code's HSE06. The runs have the one k-point (¼, ¼, ¼). The electron leaves the cell, and the hole's periodic images are removed by this study's own solution of Komsa and Pasquarello's model, with the layers' calculated optical permittivities. That leaves a lone hole at its nearest interface, with the thick layer on each side going on for ever, and with any layer of under 8.5 Å between them as it is. No layer has free carriers. The defect has the lowest form that a search found near its site, from starts that were built by rule or proposed by learned potentials. It's named as it was built, and its bonds show what it became. Only a few of the added and near atoms have a hole. Most near ones were picked for a bond to an added atom or for the largest change of their potential in our DFT code, so they aren't typical. Each charge has the spin that a search for lower electronic states found in our DFT code, and keeps it with the hole. Of the charges that stayed at the defect, those given are up to three that HSE06 has lowest as the Fermi level crosses the upper half of the gap of amorphous InGaZnO₄, with the one at its top, and the neutral one of a bare O vacancy. None under −4 was tried, and those over +4 only for some impurities and added protons. The defect's own images are removed by that model too, with static permittivities, and its cell is lined up with the clean stack at the far atoms. Each binding energy is calculated as a difference from the same line in a gas, and put on an absolute scale by the measured Cl 2p₃/₂ at 207.22 eV in HCl (as given in Jolly, Lawrence Berkeley Laboratory report LBL-2565, 1974, on an old scale that is probably about 0.2 eV low). A shift uses no measured value. The valence edge of amorphous InGaZnO₄ is its bulk's, at the layer's middle in the clean stack, in each functional's own bands, and a crystal's includes spin–orbit coupling. Its distance from this cell's last filled level is our DFT code's, with r²SCAN's for PBEsol. A measurement from the Fermi level is higher by that level's height over the edge. Against measurements, this study's HSE06 values (r²SCAN's at metals) were off on average by 0.32 eV (28.4%) in 55 shifts of atoms at interfaces or defects (with the right sign in 50 of the 51 of 0.3 eV or more), 0.33 eV (12.1%) in 16 shifts between layers (with the right sign in 16 of the 16 of 0.3 eV or more) and 0.42 eV (42% of a typical shift of 1 eV) in 38 lines counted from another element's or from a metal's Fermi level. Our marks are 25% with nine right signs in ten for each of the first two groups, and 0.5 eV for the third. By those, the first misses. Without GeO₂'s values, whose miss led us to change Ge's PAW file, the first group was 0.29 eV (26.6%) off, and the first misses. 49 more measured values have no calculated one. A measured peak's assignment to a bonding is itself often inferred, and some were measured on another shell, as Ga's and Ge's 3d. As a test of the frozen core, HSE06's shifts between gas molecules were set against all-electron ΔSCF in PySCF: Cl 2p was, on average over 2 shifts, 0.04 eV (4%) too large. Each value is one atom's, in one small model, and atoms of one bonding differ by a few tenths of an eV in a glass. The core is frozen but for the hole."], "members": [{"member": "a vacancy of O, with Cl (built at O130), 2.5 Å into the amorphous InGaZnO₄ from interface 1: Cl246, added, with bonds to two In and one Zn", "note": "With the defect in charge +1, 4 bonds beyond the defect's own atoms have formed or broken, so the changes include a rearrangement of the stack.", "HSE06": 196.89, "r²SCAN": 197.69, "PBEsol": 197.9}, {"member": "a vacancy of O, with Cl (built at O178), 3.3 Å into the amorphous InGaZnO₄ from interface 1: Cl246, added, with bonds to one Ga, one In and one Zn", "note": "With the defect in charge +1, 9 bonds beyond the defect's own atoms have formed or broken, so the changes include a rearrangement of the stack.", "HSE06": 197.07, "r²SCAN": 197.84, "PBEsol": 198.04}], "agreement": {"margin": 0.1, "all methods": {"on_each_member's_sign": {"agree": 2, "disagree": 0}, "on_each_pair's_order": {"agree": 1, "disagree": 0}}, "r²SCAN against HSE06": {"on_each_member's_sign": {"agree": 2, "disagree": 0}, "on_each_pair's_order": {"agree": 1, "disagree": 0}, "mean_difference": 0.785, "mean_absolute_difference_as_percent_of_the_mean_size": 0.4, "mean_absolute_difference_in_changes_between_members_as_percent_of_their_mean_size": 16.7}, "PBEsol against HSE06": {"on_each_member's_sign": {"agree": 2, "disagree": 0}, "on_each_pair's_order": {"agree": 1, "disagree": 0}, "mean_difference": 0.99, "mean_absolute_difference_as_percent_of_the_mean_size": 0.5, "mean_absolute_difference_in_changes_between_members_as_percent_of_their_mean_size": 22.2}}}, {"quantity": "the change that the defect makes in an atom's Ga 2p binding energy, in eV, with the defect in charge +1", "methods_and_checks": ["XPS binding energies by ΔSCF in VASP 6.6.1, with plane waves to 420 eV and PAW potentials, in the screened hybrid HSE06, the meta-GGA r²SCAN and the GGA PBEsol, each self-consistent. A binding energy is the total energy with one core electron taken from one atom, less the ground state's, with the atoms held. The valence electrons relax about the hole. The hole is spherical and has no spin, and the other core electrons are frozen, so there are no multiplets, spin–orbit splittings, satellites or widths. The structures were relaxed beforehand in our DFT code's HSE06. The runs have the one k-point (¼, ¼, ¼). The electron leaves the cell, and the hole's periodic images are removed by this study's own solution of Komsa and Pasquarello's model, with the layers' calculated optical permittivities. That leaves a lone hole at its nearest interface, with the thick layer on each side going on for ever, and with any layer of under 8.5 Å between them as it is. No layer has free carriers. The defect has the lowest form that a search found near its site, from starts that were built by rule or proposed by learned potentials. It's named as it was built, and its bonds show what it became. Only a few of the added and near atoms have a hole. Most near ones were picked for a bond to an added atom or for the largest change of their potential in our DFT code, so they aren't typical. Each charge has the spin that a search for lower electronic states found in our DFT code, and keeps it with the hole. Of the charges that stayed at the defect, those given are up to three that HSE06 has lowest as the Fermi level crosses the upper half of the gap of amorphous InGaZnO₄, with the one at its top, and the neutral one of a bare O vacancy. None under −4 was tried, and those over +4 only for some impurities and added protons. The defect's own images are removed by that model too, with static permittivities, and its cell is lined up with the clean stack at the far atoms. Each binding energy is calculated as a difference from the same line in a gas. A shift uses no measured value. The valence edge of amorphous InGaZnO₄ is its bulk's, at the layer's middle in the clean stack, in each functional's own bands, and a crystal's includes spin–orbit coupling. Its distance from this cell's last filled level is our DFT code's, with r²SCAN's for PBEsol. A measurement from the Fermi level is higher by that level's height over the edge. Against measurements, this study's HSE06 values (r²SCAN's at metals) were off on average by 0.32 eV (28.4%) in 55 shifts of atoms at interfaces or defects (with the right sign in 50 of the 51 of 0.3 eV or more), 0.33 eV (12.1%) in 16 shifts between layers (with the right sign in 16 of the 16 of 0.3 eV or more) and 0.42 eV (42% of a typical shift of 1 eV) in 38 lines counted from another element's or from a metal's Fermi level. Our marks are 25% with nine right signs in ten for each of the first two groups, and 0.5 eV for the third. By those, the first misses. Without GeO₂'s values, whose miss led us to change Ge's PAW file, the first group was 0.29 eV (26.6%) off, and the first misses. 49 more measured values have no calculated one. A measured peak's assignment to a bonding is itself often inferred, and some were measured on another shell, as Ga's and Ge's 3d. Of the shifts in the first two groups, Ga's 6 were 0.39 eV (55%) off, too small. As a test of the frozen core, HSE06's shifts between gas molecules were set against all-electron ΔSCF in PySCF: Ga 2p was, on average over 2 shifts, 0.08 eV (5%) too large. Each value is one atom's, in one small model, and atoms of one bonding differ by a few tenths of an eV in a glass. The core is frozen but for the hole."], "members": [{"member": "a vacancy of O, with Cl (built at O130), 2.5 Å into the amorphous InGaZnO₄ from interface 1: Ga14, 2.7 Å from the defect's centre, with bonds to four O", "note": "With the defect in charge +1, 4 bonds beyond the defect's own atoms have formed or broken, so the changes include a rearrangement of the stack.", "HSE06": 0.62, "r²SCAN": 0.61, "PBEsol": 0.55}, {"member": "a vacancy of O, with Cl (built at O178), 3.3 Å into the amorphous InGaZnO₄ from interface 1: Ga11, bonded to the added Cl, with bonds to four O and one Cl", "note": "With the defect in charge +1, 9 bonds beyond the defect's own atoms have formed or broken, so the changes include a rearrangement of the stack.", "HSE06": 0.61, "r²SCAN": 0.58, "PBEsol": 0.52}], "agreement": {"margin": 0.1, "all methods": {"on_each_member's_sign": {"agree": 2, "disagree": 0}, "on_each_pair's_order": {"agree": 0, "disagree": 0, "too_close_to_tell": 1}}, "r²SCAN against HSE06": {"on_each_member's_sign": {"agree": 2, "disagree": 0}, "on_each_pair's_order": {"agree": 0, "disagree": 0, "too_close_to_tell": 1}, "mean_difference": -0.02, "mean_absolute_difference_as_percent_of_the_mean_size": 3.3, "mean_absolute_difference_in_changes_between_members_as_percent_of_their_mean_size": null}, "PBEsol against HSE06": {"on_each_member's_sign": {"agree": 2, "disagree": 0}, "on_each_pair's_order": {"agree": 0, "disagree": 0, "too_close_to_tell": 1}, "mean_difference": -0.08, "mean_absolute_difference_as_percent_of_the_mean_size": 13.0, "mean_absolute_difference_in_changes_between_members_as_percent_of_their_mean_size": null}}}, {"quantity": "the change that the defect makes in an atom's O 1s binding energy, in eV, with the defect in charge +1", "methods_and_checks": ["XPS binding energies by ΔSCF in VASP 6.6.1, with plane waves to 420 eV and PAW potentials, in the screened hybrid HSE06, the meta-GGA r²SCAN and the GGA PBEsol, each self-consistent. A binding energy is the total energy with one core electron taken from one atom, less the ground state's, with the atoms held. The valence electrons relax about the hole. The hole is spherical and has no spin, and the other core electrons are frozen, so there are no multiplets, spin–orbit splittings, satellites or widths. The structures were relaxed beforehand in our DFT code's HSE06. The runs have the one k-point (¼, ¼, ¼). The electron leaves the cell, and the hole's periodic images are removed by this study's own solution of Komsa and Pasquarello's model, with the layers' calculated optical permittivities. That leaves a lone hole at its nearest interface, with the thick layer on each side going on for ever, and with any layer of under 8.5 Å between them as it is. No layer has free carriers. The defect has the lowest form that a search found near its site, from starts that were built by rule or proposed by learned potentials. It's named as it was built, and its bonds show what it became. Only a few of the added and near atoms have a hole. Most near ones were picked for a bond to an added atom or for the largest change of their potential in our DFT code, so they aren't typical. Each charge has the spin that a search for lower electronic states found in our DFT code, and keeps it with the hole. Of the charges that stayed at the defect, those given are up to three that HSE06 has lowest as the Fermi level crosses the upper half of the gap of amorphous InGaZnO₄, with the one at its top, and the neutral one of a bare O vacancy. None under −4 was tried, and those over +4 only for some impurities and added protons. The defect's own images are removed by that model too, with static permittivities, and its cell is lined up with the clean stack at the far atoms. Each binding energy is calculated as a difference from the same line in a gas, and put on an absolute scale by the measured O 1s at 539.9 eV in H₂O (as given in Huang, J. Chem. Theory Comput., 20, 7990, 2024). A shift uses no measured value. The valence edge of amorphous InGaZnO₄ is its bulk's, at the layer's middle in the clean stack, in each functional's own bands, and a crystal's includes spin–orbit coupling. Its distance from this cell's last filled level is our DFT code's, with r²SCAN's for PBEsol. A measurement from the Fermi level is higher by that level's height over the edge. Against measurements, this study's HSE06 values (r²SCAN's at metals) were off on average by 0.32 eV (28.4%) in 55 shifts of atoms at interfaces or defects (with the right sign in 50 of the 51 of 0.3 eV or more), 0.33 eV (12.1%) in 16 shifts between layers (with the right sign in 16 of the 16 of 0.3 eV or more) and 0.42 eV (42% of a typical shift of 1 eV) in 38 lines counted from another element's or from a metal's Fermi level. Our marks are 25% with nine right signs in ten for each of the first two groups, and 0.5 eV for the third. By those, the first misses. Without GeO₂'s values, whose miss led us to change Ge's PAW file, the first group was 0.29 eV (26.6%) off, and the first misses. 49 more measured values have no calculated one. A measured peak's assignment to a bonding is itself often inferred, and some were measured on another shell, as Ga's and Ge's 3d. Of the shifts in the first two groups, O's 12 were 0.50 eV (32.1%) off. As a test of the frozen core, HSE06's shifts between gas molecules were set against all-electron ΔSCF in PySCF: O 1s was, on average over 15 shifts, 0.02 eV (1%) off. Each value is one atom's, in one small model, and atoms of one bonding differ by a few tenths of an eV in a glass. The core is frozen but for the hole."], "members": [{"member": "a vacancy of O, with Cl (built at O130), 2.5 Å into the amorphous InGaZnO₄ from interface 1: O61, 3.3 Å from the defect's centre, with bonds to two Ga and two Zn", "note": "With the defect in charge +1, 4 bonds beyond the defect's own atoms have formed or broken, so the changes include a rearrangement of the stack.", "HSE06": 0.56, "r²SCAN": 0.54, "PBEsol": 0.54}, {"member": "a vacancy of O, with Cl (built at O178), 3.3 Å into the amorphous InGaZnO₄ from interface 1: O226, 2.6 Å from the defect's centre, with bonds to two Zn, one Ga and one In", "note": "With the defect in charge +1, 9 bonds beyond the defect's own atoms have formed or broken, so the changes include a rearrangement of the stack.", "HSE06": 0.62, "r²SCAN": 0.58, "PBEsol": 0.55}], "agreement": {"margin": 0.1, "all methods": {"on_each_member's_sign": {"agree": 2, "disagree": 0}, "on_each_pair's_order": {"agree": 0, "disagree": 0, "too_close_to_tell": 1}}, "r²SCAN against HSE06": {"on_each_member's_sign": {"agree": 2, "disagree": 0}, "on_each_pair's_order": {"agree": 0, "disagree": 0, "too_close_to_tell": 1}, "mean_difference": -0.03, "mean_absolute_difference_as_percent_of_the_mean_size": 5.1, "mean_absolute_difference_in_changes_between_members_as_percent_of_their_mean_size": null}, "PBEsol against HSE06": {"on_each_member's_sign": {"agree": 2, "disagree": 0}, "on_each_pair's_order": {"agree": 0, "disagree": 0, "too_close_to_tell": 1}, "mean_difference": -0.045, "mean_absolute_difference_as_percent_of_the_mean_size": 7.6, "mean_absolute_difference_in_changes_between_members_as_percent_of_their_mean_size": null}}}, {"quantity": "the change that the defect makes in an atom's Zn 2p binding energy, in eV, with the defect in charge +1", "methods_and_checks": ["XPS binding energies by ΔSCF in VASP 6.6.1, with plane waves to 420 eV and PAW potentials, in the screened hybrid HSE06, the meta-GGA r²SCAN and the GGA PBEsol, each self-consistent. A binding energy is the total energy with one core electron taken from one atom, less the ground state's, with the atoms held. The valence electrons relax about the hole. The hole is spherical and has no spin, and the other core electrons are frozen, so there are no multiplets, spin–orbit splittings, satellites or widths. The structures were relaxed beforehand in our DFT code's HSE06. The runs have the one k-point (¼, ¼, ¼). The electron leaves the cell, and the hole's periodic images are removed by this study's own solution of Komsa and Pasquarello's model, with the layers' calculated optical permittivities. That leaves a lone hole at its nearest interface, with the thick layer on each side going on for ever, and with any layer of under 8.5 Å between them as it is. No layer has free carriers. The defect has the lowest form that a search found near its site, from starts that were built by rule or proposed by learned potentials. It's named as it was built, and its bonds show what it became. Only a few of the added and near atoms have a hole. Most near ones were picked for a bond to an added atom or for the largest change of their potential in our DFT code, so they aren't typical. Each charge has the spin that a search for lower electronic states found in our DFT code, and keeps it with the hole. Of the charges that stayed at the defect, those given are up to three that HSE06 has lowest as the Fermi level crosses the upper half of the gap of amorphous InGaZnO₄, with the one at its top, and the neutral one of a bare O vacancy. None under −4 was tried, and those over +4 only for some impurities and added protons. The defect's own images are removed by that model too, with static permittivities, and its cell is lined up with the clean stack at the far atoms. Each binding energy is calculated as a difference from the same line in a gas, and put on an absolute scale by the measured Zn 2p₃/₂ at 1029.1 eV in Zn (as given in J. Chem. Phys., 68, 696, 1978). A shift uses no measured value. The valence edge of amorphous InGaZnO₄ is its bulk's, at the layer's middle in the clean stack, in each functional's own bands, and a crystal's includes spin–orbit coupling. Its distance from this cell's last filled level is our DFT code's, with r²SCAN's for PBEsol. A measurement from the Fermi level is higher by that level's height over the edge. Against measurements, this study's HSE06 values (r²SCAN's at metals) were off on average by 0.32 eV (28.4%) in 55 shifts of atoms at interfaces or defects (with the right sign in 50 of the 51 of 0.3 eV or more), 0.33 eV (12.1%) in 16 shifts between layers (with the right sign in 16 of the 16 of 0.3 eV or more) and 0.42 eV (42% of a typical shift of 1 eV) in 38 lines counted from another element's or from a metal's Fermi level. Our marks are 25% with nine right signs in ten for each of the first two groups, and 0.5 eV for the third. By those, the first misses. Without GeO₂'s values, whose miss led us to change Ge's PAW file, the first group was 0.29 eV (26.6%) off, and the first misses. 49 more measured values have no calculated one. A measured peak's assignment to a bonding is itself often inferred, and some were measured on another shell, as Ga's and Ge's 3d. As a test of the frozen core, HSE06's shifts between gas molecules were set against all-electron ΔSCF in PySCF: Zn 2p was, on average over 2 shifts, 0.07 eV (5%) too small. Each value is one atom's, in one small model, and atoms of one bonding differ by a few tenths of an eV in a glass. The core is frozen but for the hole."], "members": [{"member": "a vacancy of O, with Cl (built at O130), 2.5 Å into the amorphous InGaZnO₄ from interface 1: Zn56, bonded to the added Cl, with bonds to four O and one Cl", "note": "With the defect in charge +1, 4 bonds beyond the defect's own atoms have formed or broken, so the changes include a rearrangement of the stack.", "HSE06": 0.79, "r²SCAN": 0.78, "PBEsol": 0.72}, {"member": "a vacancy of O, with Cl (built at O178), 3.3 Å into the amorphous InGaZnO₄ from interface 1: Zn41, bonded to the added Cl, with bonds to four O and one Cl", "note": "With the defect in charge +1, 9 bonds beyond the defect's own atoms have formed or broken, so the changes include a rearrangement of the stack.", "HSE06": 0.79, "r²SCAN": 0.76, "PBEsol": 0.68}], "agreement": {"margin": 0.1, "all methods": {"on_each_member's_sign": {"agree": 2, "disagree": 0}, "on_each_pair's_order": {"agree": 0, "disagree": 0, "too_close_to_tell": 1}}, "r²SCAN against HSE06": {"on_each_member's_sign": {"agree": 2, "disagree": 0}, "on_each_pair's_order": {"agree": 0, "disagree": 0, "too_close_to_tell": 1}, "mean_difference": -0.02, "mean_absolute_difference_as_percent_of_the_mean_size": 2.5, "mean_absolute_difference_in_changes_between_members_as_percent_of_their_mean_size": null}, "PBEsol against HSE06": {"on_each_member's_sign": {"agree": 2, "disagree": 0}, "on_each_pair's_order": {"agree": 0, "disagree": 0, "too_close_to_tell": 1}, "mean_difference": -0.09, "mean_absolute_difference_as_percent_of_the_mean_size": 11.4, "mean_absolute_difference_in_changes_between_members_as_percent_of_their_mean_size": null}}}]}